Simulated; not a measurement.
{"formula": "Ti2Fe3Sb2", "space_group": "R3m", "property": "Bader charges", "method": {"name": "r²SCAN, with Bader's analysis of the density", "program": "our DFT code", "known_error": "In our tests on over 100 crystals, our DFT code's and VASP's mean charges of an element differed by 0.01 e in the median, and by about 0.3 e at most, in perchlorates, where our DFT code's match a calculation with all the electrons."}, "notes": ["Sites are numbered by element in the order of the structure's list, and are given only where an element's atoms differ by 0.05 e or more.", "A Bader charge is not an oxidation state: in a salt it's usually smaller, and in an alloy it also counts how the atoms share the space.", "Our own script averages the atoms' charges, and gives any maximum of the density on a bond between two like atoms of a non-metal or metalloid to those atoms.", "Electrons between the atoms, as in an electride, count as an atom's unless the density has a maximum there.", "The values leave out spin–orbit coupling.", "The remaining notes are on the crystal's structure and ground state.", "r²SCAN puts the magnetic metals Cr, Fe and Co too low in energy beside many of their compounds, so one that has been made can seem unstable, most of all where that element is among its competing phases.", "r²SCAN can give a metal moments that are too large, or that the real one lacks, and can choose the wrong order."], "caution": "The crystal's structure or ground state is in some doubt; see the notes after the results.", "structure": {"cell": {"a": 4.235, "c": 20.608}, "sites": [["Ti", "3a", 0, 0, 0], ["Ti", "3a", 0, 0, 0.4946], ["Fe", "3a", 0, 0, 0.1247], ["Fe", "3a", 0, 0, 0.6206], ["Fe", "3a", 0, 0, 0.8735], ["Sb", "3a", 0, 0, 0.2512], ["Sb", "3a", 0, 0, 0.7451]], "relaxed_in": "r²SCAN", "starting_structure": "a calculated one from the Open Quantum Materials Database"}, "values": {"mean_charges_e": {"Ti": 1.27, "Fe": -0.51, "Sb": -0.51}, "charges_of_unlike_sites_e": {"Fe1": -0.62, "Fe2": -0.59, "Fe3": -0.32, "Sb1": -0.44, "Sb2": -0.58}, "mean_basin_volumes_Å3": {"Ti": 10.5, "Fe": 13.8, "Sb": 22.2}}, "ground_state": {"method": "r²SCAN", "program": "our DFT code", "energy_above_hull_meV_per_atom": 101, "magnetic_order": "antiferromagnetic"}, "notes_on_the_results": {"notes": ["The remaining notes are on the crystal's structure and ground state.", "In its magnetic order, a distortion strains the crystal by up to 0.5% and shifts atoms by up to 0.02 Å, which is averaged out in the structure that is given.", "The ground state's bands, in r²SCAN, touch or overlap only slightly, and that functional can close a real gap."]}, "run_times": {"this_property": ["Our DFT code, r²SCAN single point with Bader charges (14 atoms, 420 k-points, spin-polarised): 1.7 min on 16 vCPUs (AMD EPYC)."]}}